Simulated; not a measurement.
{"formula": "BaCu2Se2", "space_group": "Pnma", "property": "point defect", "of": {"defect": "interstitial Cu"}, "method": {"name": "DD-RSH-CAM supercell at one k-point, with the atoms held where r²SCAN left them after a search in PBEsol, and corrected for its size", "program": "VASP 6.6.1, with our DFT code for the band gap and the permittivities, and pydefect 0.10.1 for the correction"}, "notes": ["Charges from +3 to −1 were calculated, in a supercell of 60 atoms whose images lie 9.6 Å apart. There, at one mean-value k-point, away from Γ, VASP relaxed ten defect structures with PBEsol, and then, with r²SCAN, the best at each charge that the defect held. A relaxation stops, often at its first step in the second functional, once it is predicted to gain under 4 meV more in the first or 8 meV in the second, and that gain is counted. One that runs out of steps may have up to 50 meV left. The size correction (after Kumagai and Oba) uses a static permittivity of 15.8 to 17.5 by axis.", "Where Cu has a partly filled d or f shell, its levels are less sure, since its structures and spins come from semilocal functionals, and a hybrid too can misplace such a shell.", "Each charge's spin was chosen at a k-point that splits degenerate levels, and in PBEsol unless another came close there, so a higher one may be the true one. Only its likeliest places were calculated, so a lower one may have been missed. Only the nearest neighbours are listed, so longer bonds may be left out.", "The remaining notes are on the crystal's structure and ground state.", "r²SCAN puts Cu's and Ag's filled d levels too high, so such a compound's gap is typically 0.6 to 1.1 eV too narrow, and can close."], "caution": "Some of these results are doubtful; see the notes after them.", "values": {"host_band_gap_eV": 2.1, "stable_charges": [1, 0, -1], "transition_levels": [{"charges": "+1/0", "above_valence_band_eV": 1.97, "below_conduction_band_eV": 0.13}, {"charges": "0/-1", "above_valence_band_eV": 2.09, "below_conduction_band_eV": 0.01}]}, "structure": {"cell": {"a": 9.576, "b": 4.198, "c": 10.783}, "sites": [["Ba", "4c", 0.2414, 0.25, 0.1772], ["Cu", "4c", 0.0555, 0.25, 0.8885], ["Cu", "4c", 0.0783, 0.25, 0.4572], ["Se", "4c", 0.341, 0.25, 0.4608], ["Se", "4c", 0.4788, 0.25, 0.8309]], "relaxed_in": "r²SCAN", "starting_structure": "a measured one from the Crystallography Open Database"}, "ground_state": {"method": "r²SCAN", "program": "our DFT code", "energy_above_hull_meV_per_atom": 1, "magnetic_order": "none"}, "notes_on_the_results": {"notes": ["VASP then ran DD-RSH-CAM on three of the defect's structures and on the perfect cell, with the atoms held. Those are the states that were stable in r²SCAN or might become so, with any other spin that lay lowest in PBEsol but that neither of the two could hold, and the hybrid hasn't tested any other charge. The valence-band top is the perfect cell's highest level, moved by r²SCAN's step from its k-point to the true top, and the gap of 2.1 eV is DD-RSH-CAM's by our DFT code. DD-RSH-CAM's share of exact exchange falls from 100% at short range to 11% at long range, which is the inverse of the crystal's electronic permittivity, and is half way between at 0.4 Å. In our tests DD-RSH-CAM gives Cu₂O its measured gap, but makes those of CuCl, CuBr and CuI 0.5 to 0.8 eV too wide.", "As the Fermi level rises through the gap, the defect's charge goes from +1 to 0, then −1. (+1/0) lies 1.97 eV above the valence-band top and 0.13 eV below the conduction-band bottom. (0/−1) lies 2.09 eV above the valence-band top and 0.01 eV below the conduction-band bottom.", "Counting from the valence-band top, the study from r²SCAN's energies, in HSE06's gap of 1.7 eV, has (+1/0) at 1.58 eV. That puts (+1/0) 0.11 eV below HSE06's conduction-band bottom.", "At a charge of +1, it has 3 Se at 2.28 to 2.50 Å and 3 Cu at 2.44 to 2.60 Å. At a charge of 0, with one unpaired electron and 46% of the atoms' spin on one Ba, two Cu and one Se, it has 3 Se at 2.31 to 2.55 Å and 4 Cu at 2.50 to 2.63 Å. At a charge of −1, it has 3 Se at 2.35 to 2.65 Å and 4 Cu at 2.44 to 2.58 Å.", "The charge 0 is stable by only 0.06 eV, which is within this method's error, so it may not be stable at all. The level (0/−1) lies so near the conduction-band bottom that the charge −1 may not be stable.", "The remaining notes are on the crystal's structure and ground state.", "An estimate puts this formula's other structure higher. It rests on a stored DFT result in our DFT code's r²SCAN+D3, shifted by a fit to the scale of our DFT code's r²SCAN. Only the shift depends on a structure that a learned potential relaxed."], "on_the_method": {"known_error": "This sort of defect wasn't checked systematically, but donors' levels deeper than 0.1 eV were 0.4 eV from measured ones on average, and anion vacancies' 0.2 eV."}}, "run_times": {"this_property": ["Our DFT code, r²SCAN DFPT permittivity and Born charges with their ground state (20 atoms, 60 k-points, 220-point k-mesh for the density and further k-points of its own for the field's response): 8.2 min on 16 vCPUs (AMD EPYC).", "Our DFT code, RPA@r²SCAN dielectric matrix at one q-point with its ground state (20 atoms, 2 k-points, 1,808 empty bands, 150 eV screening cutoff): 67 s on 16 vCPUs (AMD EPYC).", "Our DFT code, DD-RSH-CAM single point (20 atoms, 63 k-points): 4.5 min on 32 vCPUs (AMD EPYC).", "Our DFT code, r²SCAN single point (20 atoms, 24 k-points): 17 s on 4 vCPUs (AMD EPYC).", "Our DFT code, HSE06 single point (20 atoms, 63 k-points): 2.5 min on 32 vCPUs (AMD EPYC).", "Our DFT code, r²SCAN single point with band energies (20 atoms, 63 k-points, bands at 4 k-points): 33 s on 4 vCPUs (AMD EPYC).", "Our DFT code, r²SCAN DFPT Γ-point phonons, permittivity and Born charges with their ground state (20 atoms, 60 k-points, 220-point k-mesh for the density and further k-points of its own for the field's response): 11 min on 16 vCPUs (AMD EPYC).", "pydefect, finite-size charge corrections, 12 runs: 2 to 3 s each on 4 vCPUs, summing to 29 s.", "Its runs, timed or not, include those on the perfect crystal, and the semilocal search for the defect's structures."]}}